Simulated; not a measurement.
{"material": "A free film of polar orthorhombic (Pca2₁) HfO2 with (111) faces, 6 layers of cations thick, at its crystal's own lattice, with 1 × (OH⁻ added on the polarisation's positive face and H⁺ added on its negative one) in the cell, doped with 1 × (2 La for Hf and 1 O vacancy) in the cell", "series": ["A free film of HfO2, 6 layers of cations thick, with 4 in each, at its crystal's own lattice, doped with 1 × (2 La for Hf and 1 O vacancy) in the cell. What changes is the phase and its face.", "A free film of polar orthorhombic (Pca2₁) HfO2 with (111) faces, 6 layers of cations thick, at its crystal's own lattice, with 1 × (OH⁻ added on the polarisation's positive face and H⁺ added on its negative one) in the cell, doped with 1 × (a dopant's neutral group) in the cell. What changes is the dopant.", "A free film of a compound in the phase polar orthorhombic (Pca2₁) with (111) faces, 6 layers of cations thick, at its crystal's own lattice, with 1 × (OH⁻ added on the polarisation's positive face and H⁺ added on its negative one) in the cell, doped with 1 × (2 La for the host's cation and 1 O vacancy) in the cell. What changes is the compound."], "method": "Plane-wave PAW DFT in VASP 6.6.1, with static nuclei and a 600 eV cutoff, on a neutral periodic film of Hf22La2O48H2 with 14 Å of vacuum and a dipole correction. It was cut from the crystal's r²SCAN+rVV10 structure (indexed on a cell of 5.225, 5.015 and 5.038 Å at 90.0°, 90.0° and 90.0°), with a face of 7.108 × 7.242 Å at 60.8°. Energies are on a 1×2 k-mesh that is shifted off Γ. Levels are on a 2×2 one with Γ, which can miss a band's edge, and so are HSE06's energies, as differences from r²SCAN+rVV10's. One-shot HSE06 is HSE06's energy and levels on r²SCAN+rVV10's orbitals, without self-consistency. There is no vibrational energy, substrate or electrode. The cell has 24 cation sites, 4 in each layer, so the dopants aren't dilute. At each depth the learned potential PET-MAD, with an electrostatic term of ours, searched their sites and surroundings, from the undoped film's r²SCAN+rVV10 structure. The dopants stay in the named layers of cations, or for an anion beside them, and anything that only balances their charge may lie about a layer further. The middle is only 2 layers under a face's, so it isn't the bulk. It is both central layers, which dopants may share, so the sign of the vacuum's step there can depend on which the search took. The faces' water and hydroxyls start as in the undoped film. Their protons may move, and their O may be replaced or taken, but they weren't otherwise searched again. A vacancy is the undoped film's site that ends empty, so one at an adsorbed water's or hydroxyl's place means that this has filled the vacancy in the lattice. r²SCAN+rVV10 relaxed the lowest few, with every atom free and steps from PET-MAD, and the other functionals' values are single points on the lowest that keeps the phase, or failing that the lowest. For the solution energy the undoped film takes up 2 cations of hexagonal La2O3 and gives off 2 cations of monoclinic HfO2. By our own mark, a doped film keeps its phase if the bonds of the half of its cations that lie furthest from the dopants are, as vectors, within 0.16 Å of the undoped film's on average.", "known_errors": ["r²SCAN+rVV10's segregation energies, against 4 estimated from annealed surfaces (Y in ZrO2 and Al2O3, Ca in MgO and Mg in Al2O3): 143% off on average (our mark is 50%), and 3 are too large in size; 4 of 4 have the right sign. This missed our marks. Their trends across dopants, and the solution energies, are unchecked.", "The crystals' ionisation energies in HSE06, one-shot or self-consistent, against 9 from photoemission on oxides and GaN: 7% off on average (our mark is 10%), and 3 are too large in size; the changes between them are 71% off (mark 50%), and 24 of 27 go the right way. This missed our marks.", "A search with twice the effort, from another seed, found a lower form, by over 0.05 eV a cell, in 3 of 35 of the dopants' depths that keep their phase. The largest gain was 1.05 eV a cell, or 70% of their mean solution energy.", "With hydrogen on the faces, the levels depend on which of several nearly tied arrangements is lowest. In 33 of our first 94 watered films with several forms, those within 0.1 eV of each other differed by over 0.5 eV in the vacuum's step, and by up to 1.9 eV, or 30% of an ionisation energy.", "In PBEsol, Quantum ESPRESSO's energies for each area differ from VASP's by 1.1% on average, in 82 of our bare films.", "On average over the 348 of our bare HfO2 films that had both, one-shot HSE06 differs from self-consistent HSE06 by 0.3% in the energy for each area, +0.05 eV (+0.6%) in the ionisation energy and +0.13 eV (+2.5%) in the gap.", "Another code, our DFT code, with its own PAW files, puts the polar, antipolar and tetragonal crystals' r²SCAN+rVV10 energies over the monoclinic's within 2.1 meV per cation of VASP's, and within 3.5%.", "A dopant's own empty level may be further off. One-shot gaps are wider than self-consistent ones by 10% in TiO2, 32% in CeO2, and within 5% of them in our other compounds that had both.", "A doped film often has several nearly tied forms, and which is lowest can change the vacuum's step by 1 eV, or as much as its whole size."], "doubts": ["Some of these results are doubtful; see the notes after them."], "thickness_at_the_crystal's_density_nm": 1.76, "the_polarisation's_positive_face": "bottom", "segregation_energy_eV_per_La": {"about": "The film's energy with the dopants there, over that with them in its middle.", "in the top layer": {"r²SCAN+rVV10": -1.157, "r²SCAN": -1.099, "PBEsol": -0.996, "LDA": -1.051, "one-shot HSE06": -1.048, "methods_agree_on_the_sign": "yes"}, "in the bottom layer": {"r²SCAN+rVV10": -1.594, "r²SCAN": -1.527, "PBEsol": -1.39, "LDA": -1.487, "one-shot HSE06": -1.48, "methods_agree_on_the_sign": "yes"}}, "about_the_edges": "Against the vacuum beside each face. The film's own edges are its last filled and first empty levels, wherever in the film they lie.", "the_undoped_film's_own_edges_eV": {"r²SCAN+rVV10": {"top": {"ionisation_energy": 5.96, "electron_affinity": 1.56}, "bottom": {"ionisation_energy": 6.52, "electron_affinity": 2.12}, "gap": 4.4}, "one-shot HSE06": {"top": {"ionisation_energy": 6.73, "electron_affinity": 1.07}, "bottom": {"ionisation_energy": 7.29, "electron_affinity": 1.63}, "gap": 5.66}}, "about_the_sites": "Coordinations are Hoppe's effective ones, with their weighted bond lengths, and charges are Bader's. A vacancy's place is the undoped film's O site that is left over when the others are paired with the doped film's anions. Those often move so that two or more sites share the vacancy, and another of them, a few Å away, could then as well have been given.", "with_the_dopants": {"in the top layer": {"search": "PET-MAD relaxed 1355 starts, of which 0 left the phase, and r²SCAN+rVV10 relaxed 5. Of PET-MAD's starts, 5 came from the forms that like dopants or hosts take. The others ended +0.05, +0.10, +0.17 and +0.22 eV from this one.", "r²SCAN+rVV10_change_in_the_bonds_far_from_them_A": 0.01, "that_change_in_each_layer_from_the_top_A": [0.8, 0.61, 0.11, 0.02, 0.0, 0.0], "solution_energy_eV_per_La": {"r²SCAN+rVV10": -0.657, "r²SCAN": -0.637, "PBEsol": -0.656, "LDA": -0.778, "one-shot HSE06": -0.686, "methods_agree_on_the_sign": "yes"}, "change_from_the_undoped_film_in_the_top's_vacuum_over_the_bottom's_eV": {"r²SCAN+rVV10": -0.67, "r²SCAN": -0.67, "PBEsol": -0.65, "LDA": -0.67}, "the_film's_own_edges_eV": {"r²SCAN+rVV10": {"top": {"ionisation_energy": 5.29, "electron_affinity": 1.01}, "bottom": {"ionisation_energy": 6.51, "electron_affinity": 2.24}, "gap": 4.28}, "one-shot HSE06": {"top": {"ionisation_energy": 6.05, "electron_affinity": 0.84}, "bottom": {"ionisation_energy": 7.28, "electron_affinity": 2.06}, "gap": 5.22}}, "r²SCAN+rVV10_sites": [{"what": "La", "depth_under_the_top_layer_A": -0.6, "coordination": 5.9, "bond_A": 2.399, "bader_charge_e": 2.17}, {"what": "La", "depth_under_the_top_layer_A": -0.03, "distances_to_those_before_A": [3.66], "coordination": 6.8, "bond_A": 2.44, "bader_charge_e": 2.14}, {"what": "O vacancy", "depth_under_the_top_layer_A": 2.86, "distances_to_those_before_A": [5.24, 3.67]}]}, "in the middle": {"search": "PET-MAD relaxed 830 starts, of which 73 left the phase, and r²SCAN+rVV10 relaxed 3. Of PET-MAD's starts, 6 came from the forms that like dopants or hosts take. The others ended +0.32 and +0.32 eV from this one.", "r²SCAN+rVV10_change_in_the_bonds_far_from_them_A": 0.08, "that_change_in_each_layer_from_the_top_A": [0.08, 0.26, 0.74, 0.61, 0.13, 0.03], "solution_energy_eV_per_La": {"r²SCAN+rVV10": 0.501, "r²SCAN": 0.462, "PBEsol": 0.34, "LDA": 0.273, "one-shot HSE06": 0.362, "methods_agree_on_the_sign": "yes"}, "change_from_the_undoped_film_in_the_top's_vacuum_over_the_bottom's_eV": {"r²SCAN+rVV10": 0.02, "r²SCAN": 0.03, "PBEsol": 0.02, "LDA": 0.0}, "the_film's_own_edges_eV": {"r²SCAN+rVV10": {"top": {"ionisation_energy": 5.99, "electron_affinity": 1.89}, "bottom": {"ionisation_energy": 6.52, "electron_affinity": 2.42}, "gap": 4.1}, "one-shot HSE06": {"top": {"ionisation_energy": 6.76, "electron_affinity": 1.44}, "bottom": {"ionisation_energy": 7.29, "electron_affinity": 1.97}, "gap": 5.32}}, "r²SCAN+rVV10_sites": [{"what": "La", "depth_under_the_top_layer_A": 6.1, "coordination": 7.9, "bond_A": 2.452, "bader_charge_e": 2.14}, {"what": "La", "depth_under_the_top_layer_A": 6.06, "distances_to_those_before_A": [3.49], "coordination": 7.8, "bond_A": 2.45, "bader_charge_e": 2.14}, {"what": "O vacancy", "depth_under_the_top_layer_A": 7.79, "distances_to_those_before_A": [3.95, 3.36]}]}, "in the bottom layer": {"search": "PET-MAD relaxed 1197 starts, of which 0 left the phase, and r²SCAN+rVV10 relaxed 3. Of PET-MAD's starts, 3 came from the forms that like dopants or hosts take. The others ended +0.10 and +0.15 eV from this one.", "r²SCAN+rVV10_change_in_the_bonds_far_from_them_A": 0.0, "that_change_in_each_layer_from_the_top_A": [0.0, 0.0, 0.01, 0.03, 0.12, 0.53], "solution_energy_eV_per_La": {"r²SCAN+rVV10": -1.093, "r²SCAN": -1.065, "PBEsol": -1.05, "LDA": -1.214, "one-shot HSE06": -1.118, "methods_agree_on_the_sign": "yes"}, "change_from_the_undoped_film_in_the_top's_vacuum_over_the_bottom's_eV": {"r²SCAN+rVV10": 1.37, "r²SCAN": 1.37, "PBEsol": 1.32, "LDA": 1.33}, "the_film's_own_edges_eV": {"r²SCAN+rVV10": {"top": {"ionisation_energy": 6.3, "electron_affinity": 1.89}, "bottom": {"ionisation_energy": 5.49, "electron_affinity": 1.08}, "gap": 4.41}, "one-shot HSE06": {"top": {"ionisation_energy": 7.05, "electron_affinity": 1.64}, "bottom": {"ionisation_energy": 6.24, "electron_affinity": 0.83}, "gap": 5.41}}, "r²SCAN+rVV10_sites": [{"what": "La", "depth_under_the_top_layer_A": 15.18, "coordination": 5.5, "bond_A": 2.379, "bader_charge_e": 2.14}, {"what": "La", "depth_under_the_top_layer_A": 14.82, "distances_to_those_before_A": [3.59], "coordination": 6.5, "bond_A": 2.426, "bader_charge_e": 2.14}, {"what": "O vacancy", "depth_under_the_top_layer_A": 15.61, "distances_to_those_before_A": [2.31, 1.56]}]}}, "r²SCAN+rVV10_structure_with_the_dopants_in_the_bottom_layer": {"cell_A": [[7.108, 0.0, 0.0], [3.538, 6.319, 0.0], [0.0, 0.0, 33.0]], "fractional_positions": {"H": "0.6325 0.6161 0.7871; 0.4281 0.8840 0.2129", "O": "0.5852 0.5702 0.7639; 0.0757 0.2766 0.7531; 0.6494 0.1709 0.7462; 0.1313 0.6468 0.7447; 0.4823 0.9497 0.7322; 0.0091 0.9969 0.7077; 0.4714 0.4923 0.6977; 0.8460 0.5815 0.6965; 0.2698 0.2610 0.6729; 0.7374 0.9605 0.6634; 0.3286 0.8539 0.6602; 0.8124 0.3044 0.6562; 0.1420 0.6487 0.6411; 0.6694 0.6742 0.6187; 0.1342 0.1709 0.6093; 0.5155 0.2615 0.6069; 0.9236 0.9452 0.5832; 0.3908 0.6523 0.5754; 0.9891 0.5371 0.5717; 0.4725 0.9895 0.5667; 0.8014 0.3321 0.5522; 0.3307 0.3571 0.5300; 0.7927 0.8514 0.5195; 0.1718 0.9486 0.5180; 0.5827 0.6270 0.4943; 0.0506 0.3361 0.4863; 0.6515 0.2184 0.4825; 0.1324 0.6734 0.4780; 0.4632 0.0151 0.4620; 0.9909 0.0405 0.4403; 0.4516 0.5350 0.4309; 0.8319 0.6307 0.4284; 0.2448 0.3170 0.4058; 0.7148 0.0184 0.3963; 0.3107 0.8970 0.3941; 0.7893 0.3538 0.3883; 0.1132 0.7015 0.3710; 0.6526 0.7151 0.3517; 0.1189 0.2107 0.3451; 0.4849 0.3192 0.3376; 0.9116 0.0318 0.3107; 0.3639 0.7179 0.3100; 0.4697 0.0253 0.3049; 0.9573 0.5592 0.3026; 0.7179 0.4070 0.2638; 0.3263 0.3491 0.2497; 0.7501 0.8968 0.2495; 0.3695 0.8550 0.2368", "Hf": "0.3200 0.3073 0.7304; 0.3250 0.7813 0.7232; 0.8119 0.3274 0.7229; 0.8106 0.8581 0.7216; 0.0040 0.9859 0.6397; 0.9879 0.4752 0.6384; 0.4834 0.5250 0.6345; 0.4692 0.0168 0.6307; 0.6638 0.6660 0.5511; 0.6525 0.1545 0.5477; 0.1397 0.2132 0.5454; 0.1294 0.7000 0.5423; 0.3244 0.3508 0.4626; 0.3117 0.8384 0.4591; 0.8031 0.8939 0.4560; 0.7898 0.3828 0.4525; 0.9850 0.0304 0.3714; 0.9715 0.5166 0.3690; 0.4568 0.5772 0.3671; 0.4485 0.0637 0.3664; 0.6335 0.7162 0.2843; 0.6138 0.1902 0.2797", "La": "0.1102 0.2087 0.2755; 0.1295 0.7063 0.2644"}}, "notes_on_the_results": {"doubts": ["With the host's own atoms put back, the film with the dopants in the top layer relaxes in PET-MAD to 0.35 eV over the undoped film, so its values probably include a lasting rearrangement of the host or its protons."]}, "run_times": ["a crystal's r²SCAN+rVV10 relaxation in VASP, with steps from PET-MAD, 2 runs (5 to 12 atoms): 430 to 461 s each on 8 vCPUs (AMD EPYC).", "a search of the faces with the learned potential PET-MAD, 4 runs (72 to 75 atoms): 297 to 777 s each on 16 vCPUs (AMD EPYC, Intel Xeon).", "a film's r²SCAN+rVV10 relaxation in VASP, with steps from PET-MAD, 15 runs (74 to 75 atoms): 922 to 3,163 s each on 16 vCPUs (AMD EPYC, Intel Xeon).", "a search of the dopants' sites with the learned potential PET-MAD, 16 runs (74 atoms): 294 to 852 s each on 32 vCPUs (AMD EPYC, Intel Xeon).", "a search of the dopants' sites with the learned potential PET-MAD, 4 runs (74 atoms): 34 to 150 s each on 8 vCPUs (AMD EPYC, Intel Xeon).", "a film's single points in VASP, in r²SCAN+rVV10, r²SCAN, PBEsol and the LDA, with Bader's charges by critic2, 4 runs (74 to 75 atoms): 1,447 to 2,575 s each on 16 vCPUs (AMD EPYC, Intel Xeon).", "a film's one-shot HSE06 single point in VASP, after one in r²SCAN+rVV10, 4 runs (74 to 75 atoms): 1,016 to 1,612 s each on 32 vCPUs (AMD EPYC, Intel Xeon).", "a crystal's single points in VASP, in r²SCAN+rVV10, r²SCAN, PBEsol and the LDA, with Bader's charges by critic2, 2 runs (5 to 12 atoms): 186 to 207 s each on 8 vCPUs (AMD EPYC).", "a crystal's one-shot HSE06 single point in VASP, after one in r²SCAN+rVV10, 3 runs (5 to 12 atoms): 135 to 188 s each on 8 vCPUs (AMD EPYC).", "a crystal's r²SCAN+rVV10 relaxation in VASP, with steps from PET-MAD (12 atoms): 473 s on 16 vCPUs (AMD EPYC).", "a crystal's single points in VASP, in r²SCAN+rVV10, r²SCAN, PBEsol and the LDA, with Bader's charges by critic2 (12 atoms): 176 s on 16 vCPUs (AMD EPYC)."]}